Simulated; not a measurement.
{"formula": "Rb2SnF8", "space_group": "C2/m", "property": "spin–orbit splittings at the band edges", "method": {"name": "r²SCAN with spin–orbit coupling", "program": "dft", "known_error": "In our tests on 11 semiconductors with no atom heavier than tellurium, r²SCAN's split-off energies were typically 5% under the measured ones (in Carrier and Wei, arXiv:cond-mat/0403409), while its gaps are usually too narrow, and its spin splittings have had only one test against measurement (Sakano et al., arXiv:1205.3005)."}, "notes": ["The bands, and so the gap, were made self-consistent with spin–orbit coupling, with no atom moved.", "The crystal has an inversion, which with time reversal keeps every level twofold, so no band's spins are split.", "Coordinates of k are in the reciprocal axes of the conventional cell.", "The remaining notes are on the crystal's structure and ground state.", "The gap of a halide in r²SCAN is typically 25 to 35% too narrow, by our tests."], "values": {"r²SCAN_gap_without_the_coupling_eV": 3.94, "r²SCAN_gap_with_the_coupling_eV": 3.94, "valence_top_at": "zone-boundary point k = (1, 0, 0)", "conduction_bottom_at": "near k = (0.46, 0.04, 0.08)", "valence_spin_splitting_meV": 0, "valence_spin_splitting_coefficient_α_eV_Å": 0, "conduction_spin_splitting_meV": 0, "conduction_spin_splitting_coefficient_α_eV_Å": 0}, "structure": {"cell": {"a": 11.011, "b": 6.134, "c": 6.883, "beta": 119.48}, "sites": [["Rb", "4i", 0.2537, 0, 0.7487], ["Sn", "2a", 0, 0, 0], ["F", "4i", 0.1746, 0, 0.2933], ["F", "4i", 0.4269, 0, 0.4561], ["F", "8j", 0.0778, 0.2259, 0.8898]], "relaxed_in": "r²SCAN", "starting_structure": "a calculated one from the Alexandria database"}, "ground_state": {"method": "r²SCAN", "program": "dft", "energy_above_hull_meV_per_atom": 24, "magnetic_order": "none"}, "notes_on_the_results": {"notes": ["Without the coupling, neither edge is a threefold level that lies clear of the other bands, so no split-off energy is given."]}, "run_times": {"this_property": ["r²SCAN+SOC single point with band energies (11 atoms, 48 k-points, with a search for the band edges over many further k-points): 15 s on 16 vCPUs (AMD EPYC)."]}}